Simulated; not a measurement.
{"formula": "CdO", "space_group": "Fm-3m", "property": "the optical frequencies, with the atoms that move in each", "method": {"name": "lattice dynamics at Γ, starting from the crystal as relaxed in revTPSS", "program": "VASP 6.6.1", "run_in": "revTPSS", "as_run": ["VASP calculated the vibrations at Γ from displacements in revTPSS, for the relaxed crystal."], "in_general": "The harmonic frequencies at the zone centre of the primitive cell are calculated in the ground state's own method and magnetic order, for a metal or an insulator. They leave out the longitudinal shift, anharmonicity and the rest of the zone, so they can't show that a crystal is stable. Against 15 or more crystals' measurements, r²SCAN's and HSE06's highest frequency was typically 2 or 3% off, more if soft. Our DFT code gives the force constants, or VASP the forces on displaced atoms, from which our own scripts take them. The scripts impose the crystal's symmetry and the acoustic sum rule, and find the modes."}, "notes": ["VASP calculated the vibrations at Γ from displacements in revTPSS, for the relaxed crystal."], "values": {"lowest_optical_vibration_at_Γ_in_cm⁻¹": 268, "highest_vibration_at_Γ_without_the_longitudinal_shift_in_cm⁻¹": 268}, "structure": {"cell": {"a": 4.71}, "sites": [["Cd", "4a", 0, 0, 0], ["O", "4b", 0.5, 0.5, 0.5]], "relaxed_in": "revTPSS", "starting_structure": "a measured one from the Crystallography Open Database"}, "notes_on_the_results": {"notes": ["Optical vibrations at Γ in cm⁻¹: 268 (×3). Its kinetic energy is 88% O and 12% Cd.", "Each element's frequency in cm⁻¹, if one of its atoms moved in every primitive cell, all in step, with the other atoms held, as a root mean square over sites and directions: Cd 95 and O 251. That leaves out the forces between an atom and its own copies, the nearest 3.3 Å away, so an atom that moved alone could be far faster. The root mean square of all the frequencies at Γ, with the three acoustic ones as zero, is 189 cm⁻¹."]}, "run_times": {"this_calculation": ["VASP, revTPSS forces in one displaced cell for Γ phonons, 2 runs (2 atoms, 20×20×20 k-mesh): 48 to 61 s each on 16 vCPUs (AMD EPYC)."]}}